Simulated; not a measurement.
{"formula": "CaSe", "space_group": "Fm-3m", "property": "relaxed structure and ground state", "method": {"name": "optB88-vdW", "program": "VASP 6.6.1", "in_general": "The crystal is relaxed with density functional theory in VASP, a plane-wave PAW code, using optB88-vdW, a nonlocal van der Waals functional, with spin. DFT starts from a learned potential's guess (PET-MAD or PET-OMat) where that lies near the starting structure, and from the starting structure too where the guess goes far. A few collinear magnetic orders are tried wherever a moment survives, and the relaxation keeps the starting symmetry unless such an order lowers it. All this is at 0 K, for perfectly ordered crystals, without zero-point energy, spin–orbit coupling or a Hubbard U. VASP gives the energies, forces and stresses, and our own optimiser moves the atoms and the cell, with the stress corrected for the finite cutoff."}, "structure": {"cell": {"a": 5.918}, "sites": [["Ca", "4a", 0, 0, 0], ["Se", "4b", 0.5, 0.5, 0.5]], "relaxed_in": "optB88-vdW", "starting_structure": "a measured one from the Crystallography Open Database", "before_relaxation": {"space_group": "Fm-3m", "cell": {"a": 5.91}, "sites": [["Ca", "4a", 0, 0, 0], ["Se", "4b", 0.5, 0.5, 0.5]]}}, "values": {"volume_Å3_per_atom": 25.91, "density_g_per_cm3": 3.82, "formation_energy_eV_per_atom": -2.18, "band_gap_eV": 2.06, "least_direct_gap_eV": 2.99, "magnetic_order": "none"}, "measured": ["Measured at an unlisted temperature: a = 5.910 Å (Wyckoff, Crystal Structures, volume 1, 1963; COD 9008607). That cell is probably in the old kX units, and so may be 0.2% too short. The relaxed volume is 0.4% larger."], "notes_on_the_results": {"notes": ["Relaxed CaSe: space group Fm-3m, 2 atoms in the primitive cell, 25.91 Å³ per atom, 3.82 g/cm³", "Neighbours: Ca has 6 Se at 2.96 Å [CaSe₆ octahedron]. Se has 6 Ca at 2.96 Å.", "Formation energy: −2.180 eV per atom, from fcc Ca (space group Fm-3m) and trigonal Se (space group P3_121).", "Magnetism: no moments survive from a start with parallel spins.", "Band gap (optB88-vdW): 2.06 eV, indirect, from Γ to X. The least direct gap is 2.99 eV, at X."]}, "run_times": {"this_calculation": ["The learned potential PET-MAD, first guess at the structure, which DFT may not use (2 atoms): 12 s on 4 vCPUs (Intel Xeon).", "VASP, optB88-vdW single point, 2 runs (2 atoms): 8 s (5×5×5 k-mesh, spin-polarised, light settings) and 23 s (7×7×7 k-mesh) on 16 vCPUs (AMD EPYC).", "The learned potential PET-OMat, finite-difference Hessian to precondition DFT's relaxation (2 atoms): 12 s on 4 vCPUs (AMD EPYC).", "VASP, optB88-vdW relaxation (2 atoms, 5×5×5 k-mesh, 3 steps): 19 s on 16 vCPUs (AMD EPYC).", "VASP, optB88-vdW single point with band energies (2 atoms, 6×6×6 k-mesh, bands at 52 k-points): 16 s on 16 vCPUs (AMD EPYC).", "Together these used 19 vCPU-minutes."]}}